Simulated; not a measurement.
{"series": "ZnF2* → ZnF* + F*, on the clean faces of conductors", "what_changes": "the face", "about": "These values are gathered from the members' own records, and the series may have further members that aren't given here. A pair of members is compared in the methods that have both. The methods disagree on it if two put it in opposite orders, each by more than any stated margin, and it's otherwise too close to tell if one is within that margin. Signs are counted likewise. A percentage is null where the mean size is within the margin. Agreement between methods doesn't show that they're right.", "quantities": [{"quantity": "the reaction's energy, in eV", "methods_and_checks": ["Plane-wave PAW DFT. rev-vdW-DF2 made the structures and vibrations, from starts that learned potentials proposed, and r²SCAN+rVV10, optB88-vdW and RPBE are single points on those structures. optB88-vdW is close kin to rev-vdW-DF2, so their agreement shows little, and RPBE has no dispersion, so it binds large fragments too weakly. A star marks what is adsorbed. Each fragment is alone in its cell on a clean face, where a film that grows is crowded and rough. Energies are electronic, with no zero-point energy unless they say so. Against 9 binding energies of H, O and small molecules on Ru, Rh and Ir, derived from measurements, the mean absolute error was 0.33 eV (29% of the mean size) in rev-vdW-DF2, 0.49 (43%) in r²SCAN+rVV10, 0.33 (29%) in optB88-vdW and 0.29 (25%) in RPBE. In rev-vdW-DF2, all of them were too strong. RPBE's error is mostly that of NH₃ and two alkanes, which it binds too weakly or not at all. In rev-vdW-DF2, 7 differences between them of over 0.2 eV (0.61 on average) were 25% off, and 100% had the right sign. So rev-vdW-DF2 missed our pass mark (0.2 eV and 25%, with differences under 50% off and 85% right in sign). Trends between faces are barely tested. No measured case had a halogen, a precursor or a large ligand, or was on Mo or a compound. In all 26 whole reactions that were checked against tabulated enthalpies (of metal halides, carbonyls and RuO₄), all four methods put the way from the gaseous precursor to the film too far uphill, by a mean 1.6 to 1.9 eV a molecule (47% to 57% of the mean size). Their spread doesn't show this error, and how it's shared among the steps is unknown."], "members": [{"member": "Ir(111)", "rev-vdW-DF2": 0.05, "r²SCAN+rVV10": 0.11, "optB88-vdW": 0.07, "RPBE": 0.01}, {"member": "Mo(110)", "rev-vdW-DF2": -0.36, "r²SCAN+rVV10": -0.36, "optB88-vdW": -0.37, "RPBE": -0.28}, {"member": "Pt(111)", "rev-vdW-DF2": 0.16, "r²SCAN+rVV10": 0.19, "optB88-vdW": 0.2, "RPBE": 0.13}, {"member": "Rh(111)", "rev-vdW-DF2": -0.05, "r²SCAN+rVV10": -0.06, "optB88-vdW": -0.02, "RPBE": 0.02}, {"member": "Ru(0001)", "rev-vdW-DF2": -0.03, "r²SCAN+rVV10": 0.11, "optB88-vdW": 0.0, "RPBE": -0.24}, {"member": "W(110)", "rev-vdW-DF2": -0.27, "r²SCAN+rVV10": -0.35, "optB88-vdW": -0.23, "RPBE": -0.2}], "agreement": {"margin": 0.05, "all methods but RPBE": {"on_each_member's_sign": {"agree": 3, "disagree": 0, "too_close_to_tell": 3}, "on_each_pair's_order": {"agree": 12, "disagree": 0, "too_close_to_tell": 3}}, "all methods": {"on_each_member's_sign": {"agree": 3, "disagree": 1, "too_close_to_tell": 2}, "on_each_pair's_order": {"agree": 9, "disagree": 1, "too_close_to_tell": 5}}, "r²SCAN+rVV10 against rev-vdW-DF2": {"on_each_member's_sign": {"agree": 3, "disagree": 0, "too_close_to_tell": 3}, "on_each_pair's_order": {"agree": 12, "disagree": 0, "too_close_to_tell": 3}, "mean_difference": 0.0233, "mean_absolute_difference_as_percent_of_the_mean_size": 34.8, "mean_absolute_difference_in_changes_between_members_as_percent_of_their_mean_size": 37.4}, "optB88-vdW against rev-vdW-DF2": {"on_each_member's_sign": {"agree": 3, "disagree": 0, "too_close_to_tell": 3}, "on_each_pair's_order": {"agree": 14, "disagree": 0, "too_close_to_tell": 1}, "mean_difference": 0.025, "mean_absolute_difference_as_percent_of_the_mean_size": 18.5, "mean_absolute_difference_in_changes_between_members_as_percent_of_their_mean_size": 8.7}, "RPBE against rev-vdW-DF2": {"on_each_member's_sign": {"agree": 3, "disagree": 0, "too_close_to_tell": 3}, "on_each_pair's_order": {"agree": 11, "disagree": 0, "too_close_to_tell": 4}, "mean_difference": -0.01, "mean_absolute_difference_as_percent_of_the_mean_size": 54.3, "mean_absolute_difference_in_changes_between_members_as_percent_of_their_mean_size": 52.5}}}, {"quantity": "the barrier, as the rise from the reactants to the highest of them, the top and the products, in eV", "methods_and_checks": ["Plane-wave PAW DFT. rev-vdW-DF2 made the structures and vibrations, from starts that learned potentials proposed, and r²SCAN+rVV10, optB88-vdW and RPBE are single points on those structures. optB88-vdW is close kin to rev-vdW-DF2, so their agreement shows little, and RPBE has no dispersion, so it binds large fragments too weakly. A star marks what is adsorbed. Each fragment is alone in its cell on a clean face, where a film that grows is crowded and rough. Energies are electronic, with no zero-point energy unless they say so. Against 15 barriers of small molecules on Ru, Rh, Ir and NiAl, derived from measurements (three are those of functionals that match molecular beams, one of them RPBE), the mean absolute error was 0.41 eV (46% of the mean size) in rev-vdW-DF2, 0.50 (55%) in r²SCAN+rVV10, 0.35 (39%) in optB88-vdW and 0.16 (18%) in RPBE. On average rev-vdW-DF2 put the 7 from the gas 0.56 eV (77%) too low, the 5 splittings on the surface 0.29 eV (31%) too low and the 3 recombinations 0.28 eV (22%) too high. In rev-vdW-DF2, 29 differences between them of over 0.2 eV (0.87 on average) were 58% off, and 86% had the right sign. So rev-vdW-DF2 missed our pass mark (0.2 eV and 25%, with differences under 50% off and 85% right in sign). RPBE met it. Trends between faces are barely tested. No measured case had a halogen, a precursor or a large ligand, or was on Mo or a silicide. In all 26 whole reactions that were checked against tabulated enthalpies (of metal halides, carbonyls and RuO₄), all four methods put the way from the gaseous precursor to the film too far uphill, by a mean 1.6 to 1.9 eV a molecule (47% to 57% of the mean size). Their spread doesn't show this error, and how it's shared among the steps is unknown."]}]}